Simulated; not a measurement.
{"formula": "Mg4NiBi2", "space_group": "I4/mcm", "property": "orbital make-up of the electronic states", "method": {"name": "r²SCAN, with Löwdin's projections of the states", "program": "our DFT code", "known_error": "In our tests on 61 crystals, our DFT code and VASP agreed within 0.05 eV on a centre and 1 point on a share nine times in ten, but another choice of orbitals often changes a share by 10 to 60% of itself, and typically moves a centre by 0.1 eV, or by 0.3 for an early metal's d and 0.7 for a metal's p."}, "notes": ["Our DFT code projects the states on free atoms' orbitals, made orthogonal by Löwdin's method, and our own script averages over energy, so counts and shares are approximate.", "A shell's centre is the mean energy of the middle 80% of its filled states, over all its element's atoms, and its marks are the means around their 10% and 90% points. Its count includes its share of the bonds, so a formally empty shell has one too.", "Energies are from the Fermi level, and states are counted down to −12 eV, or −17 for Bi 6s and Bi 6p. A shell may have gaps between its marks, so its centre is a mean and needn't be a level. Weight in a distant band can pull a mark far out, and the centre too.", "Densities of states are of both spins, and are converged to about 5%, except beside narrow peaks and in dips. Those at the Fermi level are averaged over about 0.1 eV, so beside a steep edge they take in its tail.", "The rest of the states lies in shells that aren't named, such as most elements' outer s, or in no orbital, as between the atoms. Most metals' empty p shells aren't projected on, so their neighbours' counts and shares take in part of that weight.", "These states are calculated without spin–orbit coupling, which would split Bi 6p."], "values": {"filled_shells": {"Ni 3d": {"electrons_per_atom": 9.1, "centre_eV": -1.54, "lower_mark_eV": -2.5, "upper_mark_eV": -0.6}, "Bi 6s": {"electrons_per_atom": 1.9, "centre_eV": -10.93, "lower_mark_eV": -11.7, "upper_mark_eV": -6.9}, "Bi 6p": {"electrons_per_atom": 4.2, "centre_eV": -2.49, "lower_mark_eV": -4.8, "upper_mark_eV": -0.4}}, "states_at_the_fermi_level_per_eV_per_atom": 0.44, "mean_states_per_eV_per_atom_in_ranges_from_the_fermi_level": {"−1.5 to 0 eV": 0.82, "−0.3 to 0 eV": 0.6, "0 to 0.3 eV": 0.36, "0 to 1.5 eV": 0.39}, "shares_at_the_fermi_level_percent": {"Bi 6p": 59, "Ni 3d": 12, "Bi 6s": 1, "the rest": 28}, "states_at_the_fermi_level_per_eV_per_atom_of_its_element": {"Ni 3d": 0.37, "Bi 6s": 0.012, "Bi 6p": 0.9}}, "structure": {"cell": {"a": 11.068, "c": 5.075}, "sites": [["Mg", "16k", 0.0846, 0.1928, 0], ["Ni", "4a", 0, 0, 0.25], ["Bi", "8h", 0.1317, 0.6317, 0]], "relaxed_in": "r²SCAN", "starting_structure": "a calculated one from the Alexandria database"}, "ground_state": {"method": "r²SCAN", "program": "our DFT code", "energy_above_hull_meV_per_atom": 127, "magnetic_order": "none"}, "notes_on_the_results": {"notes": ["Within 1.5 eV of the Fermi level the density of states, per eV and atom and averaged over about 0.1 eV, is highest (1.58) at −1.45 eV. It stays above half of that from −2.28 to −1.12 eV, which reaches beyond those 1.5 eV. Within 1.5 eV of the Fermi level it is lowest (0.31) at +1.45 eV."]}, "run_times": {"this_property": ["Our DFT code, r²SCAN single point with density of states (14 atoms, 8×8×8 k-mesh, 14×14×14 k-mesh for the density of states): 68 s on 16 vCPUs (Intel Xeon)."]}}